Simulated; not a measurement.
{"formula": "Pt", "space_group": "Fm-3m", "property": "orbital make-up of the electronic states", "method": {"name": "r²SCAN, with Löwdin's projections of the states", "program": "our DFT code", "known_error": "In our tests on 61 crystals, our DFT code and VASP agreed within 0.05 eV on a centre and 1 point on a share nine times in ten, but another choice of orbitals often changes a share by 10 to 60% of itself, and typically moves a centre by 0.1 eV, or by 0.3 for an early metal's d and 0.7 for a metal's p."}, "notes": ["Our DFT code projects the states on free atoms' orbitals, made orthogonal by Löwdin's method, and our own script averages over energy, so counts and shares are approximate.", "A shell's centre is the mean energy of the middle 80% of its filled states, over all its element's atoms, and its marks are the means around their 10% and 90% points. Its count includes its share of the bonds, so a formally empty shell has one too.", "Energies are from the Fermi level, and states are counted down to −12 eV. A shell may have gaps between its marks, so its centre is a mean and needn't be a level. Weight in a distant band can pull a mark far out, and the centre too.", "Densities of states are of both spins, and are converged to about 5%, except beside narrow peaks and in dips. Those at the Fermi level are averaged over about 0.1 eV, so beside a steep edge they take in its tail.", "The rest of the states lies in shells that aren't named, such as most elements' outer s, or in no orbital, as between the atoms. Most metals' empty p shells aren't projected on, so their neighbours' counts and shares take in part of that weight.", "These states are calculated without spin–orbit coupling, which would split Pt 5d."], "caution": "The crystal's structure or ground state is in some doubt; see the notes after the results.", "structure": {"cell": {"a": 3.94}, "sites": [["Pt", "4a", 0, 0, 0]], "relaxed_in": "r²SCAN", "starting_structure": "a calculated one from the Open Quantum Materials Database"}, "values": {"filled_shells": {"Pt 5d": {"electrons_per_atom": 8.9, "centre_eV": -3.41, "lower_mark_eV": -6.2, "upper_mark_eV": -0.6}}, "states_at_the_fermi_level_per_eV_per_atom": 1.92, "mean_states_per_eV_per_atom_in_ranges_from_the_fermi_level": {"−1.5 to 0 eV": 1.3, "−0.3 to 0 eV": 1.9, "0 to 0.3 eV": 1.39, "0 to 1.5 eV": 0.57}, "shares_at_the_fermi_level_percent": {"Pt 5d": 97, "the rest": 3}, "states_at_the_fermi_level_per_eV_per_atom_of_its_element": {"Pt 5d": 1.86}}, "ground_state": {"method": "r²SCAN", "program": "our DFT code", "energy_above_hull_meV_per_atom": 0, "magnetic_order": "none"}, "notes_on_the_results": {"notes": ["Within 1.5 eV of the Fermi level the density of states, per eV and atom and averaged over about 0.1 eV, is highest (1.99) at −0.10 eV. Within 1.5 eV of the Fermi level it is lowest (0.26) at +1.20 eV.", "The remaining notes are on the crystal's structure and ground state.", "The crystal's relaxation began in space group R-3m with 1 atom in the primitive cell, and ended within 0.03 Å of the higher symmetry of space group Fm-3m.", "Learned potentials relaxed some other structures of this formula and put them higher, and DFT didn't calculate them, so one may still be lower."]}, "run_times": {"this_property": ["Our DFT code, r²SCAN single point with density of states (1 atom, 15×15×15 k-mesh, 29×29×29 k-mesh for the density of states): 2 s on 4 vCPUs (AMD EPYC)."]}}